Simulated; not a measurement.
{"formula": "K3Tl5Br8", "space_group": "R-3m", "property": "refractive index and optical absorption", "method": {"name": "r²SCAN with spin–orbit coupling, by independent particles, with the shift that would give HSE06's gap without the coupling, and without excitons, local fields or phonons", "program": "dft", "known_error": "In our tests it missed 15 measured gaps of compounds of Tl, Pb or Bi by 0.4 eV on average, mostly too low, and eight refractive indices were 4% too high."}, "notes": ["Each transition is smeared by 0.1 eV, which limits how well an onset is placed.", "In our tests on five halides of Tl or Pb, HSE06's gap with the coupling was 0.4 to 1.0 eV narrower than the measured one.", "The remaining notes are on the crystal's structure and ground state.", "Without spin–orbit coupling, the gap in r²SCAN+rVV10 of a halide of Tl or Pb is typically about 10% too narrow.", "With spin–orbit coupling a gap in r²SCAN+rVV10 is usually too narrow, so it needn't be nearer the real one than the gap without."], "values": {"refractive_index_at_long_wavelengths": 2.0, "electronic_permittivity": 4.01, "refractive_index_at_589_nm": 2.1, "refractive_index_at_589_nm_by_polarisation": {"across c": 2.1, "along c": 2.11}, "birefringence_at_long_wavelengths": 0.007, "birefringence_at_589_nm": 0.009, "abbe_number": null, "onset_of_direct_absorption_at_1_per_μm_eV": 2.81, "onset_above_band_gap_eV": 0.12, "onset_of_direct_absorption_at_10_per_μm_eV": 3.98, "direct_absorption_at_589_nm_per_μm": 0, "efficiency_of_an_ideal_solar_cell_0.5_μm_thick_by_direct_absorption_percent": 6.5}, "structure": {"cell": {"a": 9.285, "c": 22.937}, "sites": [["K", "9d", 0.5, 0, 0.5], ["Tl", "3a", 0, 0, 0], ["Tl", "3b", 0, 0, 0.5], ["Tl", "9e", 0.5, 0, 0], ["Br", "6c", 0, 0, 0.2478], ["Br", "18h", 0.165, 0.835, 0.085]], "relaxed_in": "r²SCAN+rVV10", "starting_structure": "a calculated one from the Alexandria database"}, "ground_state": {"method": "r²SCAN+rVV10", "program": "dft", "energy_above_hull_meV_per_atom": 23, "magnetic_order": "none"}, "notes_on_the_results": {"notes": ["Every transition is moved up by 0.34 eV, which without the coupling would make the least direct gap 3.23 eV, as in HSE06. The coupling narrows r²SCAN's least direct gap by 0.54 eV, to 2.34 eV, which the shift makes 2.69 eV. It narrows r²SCAN's band gap by 0.54 eV, and the same change turns the 3.23 eV in HSE06 into 2.69 eV.", "The polarisations' onsets lie close together: their spread, from where one reaches 1 per μm to where all do, is 0.01 eV.", "Up to 10 eV, the mean ε₂, smoothed by 0.1 eV, has peaks of 6.4 at 5.6 eV, 5.6 at 6.6 eV and 3.6 at 7.7 eV.", "The mean index rises by 0.0947 from 656 to 486 nm, for an Abbe number of 11.7, which doesn't count, since the crystal absorbs at or near those wavelengths.", "Sunlight (AM1.5G) offers 4.1 mA/cm² above the band gap of 2.69 eV, of which a film 500 nm thick on a mirror, with no reflection at its front, absorbs 3.0. With only the radiative loss of a perfect absorber with that gap, a film's efficiency would be 6.5%.", "Without the coupling, by the same functional and shift, absorption would reach 1 per μm at 3.28 eV, which is 0.05 eV above its band gap of 3.23 eV; the index at 589 nm would be 2.05; the Abbe number would be 16.0; a film's efficiency would be 2.2%."]}, "run_times": {"this_property": ["r²SCAN single point, 2 runs (16 atoms): 10 s (16 k-points) and 17 s (4×4×4 k-mesh) on 4 vCPUs (Intel Xeon).", "r²SCAN single point with band energies (16 atoms, 16 k-points, bands at 30 k-points): 6 s on 16 vCPUs (AMD EPYC).", "r²SCAN single point with band energies (16 atoms, 16 k-points, bands at 7 k-points): 13 s on 4 vCPUs (Intel Xeon).", "HSE06 single point with band energies (16 atoms, 16 k-points, bands at 1 k-point): 16 s on 16 vCPUs (Intel Xeon).", "r²SCAN+SOC single point with band energies (16 atoms, 16 k-points, with a search for the band edges over many further k-points): 21 s on 16 vCPUs (Intel Xeon).", "r²SCAN+SOC single point with independent-particle optics (16 atoms, 50 k-points, 1,350-point k-mesh for the optics, 342 bands): 8.5 min on 16 vCPUs (AMD EPYC).", "r²SCAN single point with independent-particle optics (16 atoms, 50 k-points, 1,350-point k-mesh for the optics, 171 bands): 72 s on 16 vCPUs (AMD EPYC).", "r²SCAN single point with independent-particle optics (16 atoms, 3×3×3 k-mesh, 171 bands, k·p interpolation between the k-points): 66 s on 4 vCPUs (Intel Xeon).", "Together these used 2.9 vCPU-hours."]}}